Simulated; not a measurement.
{"material": "amorphous SiO₂/largely crystalline HfO₂ with an oxide layer of 50% Sr and 50% Ta", "family": "dipole layers between amorphous silica and largely crystalline hafnia", "design": {"dopant": "Ta", "codopant": "Sr", "share": 50}, "added_cations_1e14_per_cm2": {"Sr": 3.63, "Ta": 3.63}, "method": "Learned potentials made this structure. NEP89 quenched the two films, and PET-MAD relaxed them, and then, with every mass set to 25 u, melted the middle of the stack at 5000 K, held it at 3200 K for 4.5 ps, cooled it to 1400 K in 9 ps and then to 100 K, and relaxed it. r²SCAN at 500 eV (PAW, Γ point, dipole correction) then relaxed it for up to 12 steps, towards 0.12 eV/Å. Atoms tagged 0 stayed where the potentials put them, and those tagged 2 moved as one body. The undoped stacks' and crystalline oxides' values were calculated beforehand in the DFT code, with the same PAW files. A threshold shift is the vacuum step of a blank, which is the same stack with a layer of HfO₂, less this stack's.", "check_against_measurements": "This method missed its check: for six elements, differences between mean shifts were 0.32 V off, where 0.25 was allowed and predicting no change gives 0.44. That supports a large change's direction, and not its size. The other quantities are unchecked. Measured with Sr alone, in other stacks: the most negative of five caps of unknown dose (Kirsch et al., Applied Physics Letters, 2008), whose shifts were 0.25 to 0.6 V in size (Sivasubramani et al., VLSI Symposium 2007).", "limits": "There is no silicon channel, gate metal or fixed charge, and the layer was put at the interface by hand. The potentials have no explicit long-range electrostatics. PET-MAD's energies favour large dipoles more than r²SCAN's do, so it probably exaggerates differences between layers. The slab's free faces can set its gap. The melt's height is fixed by an assumed volume for each oxide, which the added thickness mostly repeats.", "note": "This is one small glass. Its step scatters from glass to glass by 0.6 to 1.2 V, depending on the layer, so only the mean of many is a prediction. A state's shares are as the DFT code divides it among the atoms, and another division would give other shares.", "zero_of_the_shifts": "The blank only adds HfO₂ to HfO₂, which should shift nothing, yet its vacuum step lies 0.26 ± 0.05 V from that of the stack with no layer, for an unknown cause. So the zero of these shifts is unsure by about that much, and those from the blank were mostly more negative than the measured ones.", "threshold_shift_of_all_cells_V": {"mean": -0.627, "standard_error": 0.074, "cells": 128, "mean_from_the_stack_with_no_layer": -0.362}, "r2SCAN": {"vacuum_step_hafnia_less_silica_eV": -1.13, "slab_gap_eV": 4.575, "highest_filled_state_shares": {"O": 0.96, "Si": 0.0, "Hf": 0.02, "Ta": 0.01, "Sr": 0.01}, "lowest_empty_state_shares": {"O": 0.4, "Si": 0.0, "Hf": 0.6, "Ta": 0.0, "Sr": 0.0}, "threshold_shift_V": -0.44, "largest_force_left_eV_per_angstrom": 1.483, "dopants": {"Sr": {"effective_coordination_number": 4.98, "oxygen_bond_angstrom": 2.518, "share_of_its_oxygens_on_Si": 0.25, "share_of_its_oxygens_on_Hf": 0.5}, "Ta": {"effective_coordination_number": 4.23, "oxygen_bond_angstrom": 1.88, "share_of_its_oxygens_on_Si": 0.19, "share_of_its_oxygens_on_Hf": 0.31}}, "Si_O_Si_bridges": 45, "oxygens_on_one_Si": 6, "O_O_bonds": 0}, "structure_from_the_learned_potentials": {"cell_angstrom": [10.5, 10.5, 30.0], "elements": "O Si Si O O Si Si O O Si O O O O O O Si Si O O O O O Si O O O O O Si O O Si Si Si O O O O O Si O Si O O Si O Si O O O O O O Si Si Si O Si O Si O O O O O Si Si Si O O O O O O O Hf O O Hf Hf O Hf O Hf O O Hf O O O Hf O O Hf O Hf O O Hf O O O O Hf O O O Hf Hf O O O Hf O Hf O Hf O O O Hf O Hf O Hf O O O Hf O O Hf O O Hf O Hf O O O Hf O O Ta O O Sr Ta O O Ta O Sr O O Sr O O O O O O Sr O Ta", "tags": "0111011010010010000011001111000001011000110100110100011000110100110110001221211212112121121222211112112222122112222121112112211212111221221121221111111111111111111111", "positions_angstrom": [[3.617, 1.126, 7.612], [7.977, 0.734, 11.545], [8.516, 7.91, 16.338], [9.436, 1.153, 10.838], [2.63, 7.328, 5.786], [7.17, 5.814, 11.901], [3.27, 1.645, 11.695], [6.095, 4.151, 6.023], [7.796, 7.092, 12.807], [1.507, 3.139, 6.408], [9.418, 0.23, 6.24], [1.81, 8.291, 10.187], [2.141, 4.634, 6.17], [0.182, 6.115, 6.232], [6.222, 3.039, 10.378], [10.441, 2.784, 6.076], [6.279, 2.517, 6.213], [1.749, 6.162, 6.562], [7.219, 9.412, 7.091], [8.988, 1.961, 8.162], [3.228, 0.106, 12.196], [10.156, 1.802, 16.519], [2.459, 2.173, 5.512], [8.832, 9.543, 7.192], [6.531, 4.45, 12.593], [4.499, 8.518, 11.232], [8.686, 7.908, 10.608], [2.298, 8.079, 12.675], [9.32, 8.074, 6.796], [2.61, 7.685, 8.881], [4.846, 8.746, 6.553], [6.202, 2.205, 7.812], [6.778, 5.261, 7.013], [8.696, 8.356, 12.166], [9.443, 6.507, 7.168], [7.328, 0.529, 10.039], [7.16, 1.81, 12.441], [1.699, 2.822, 8.003], [9.465, 6.393, 8.799], [7.808, 2.2, 5.761], [1.073, 7.854, 11.59], [5.969, 6.392, 10.976], [3.26, 8.761, 6.329], [0.355, 6.434, 11.15], [5.09, 1.649, 5.496], [9.194, 1.832, 6.538], [3.077, 1.586, 10.093], [3.636, 9.069, 12.48], [9.324, 9.931, 8.691], [8.442, 5.32, 11.008], [3.969, 6.852, 9.195], [2.619, 8.9, 7.807], [6.53, 4.688, 8.513], [10.322, 8.573, 12.404], [6.107, 2.972, 11.972], [3.077, 2.262, 8.64], [6.088, 8.315, 7.459], [6.265, 6.781, 6.968], [9.41, 6.456, 10.365], [8.06, 9.842, 12.441], [3.602, 1.123, 5.982], [4.587, 2.46, 12.264], [8.343, 5.433, 6.669], [1.749, 6.509, 8.169], [8.613, 6.552, 17.252], [9.762, 8.159, 15.375], [5.746, 3.326, 8.89], [8.809, 0.832, 9.333], [5.139, 7.501, 10.16], [5.972, 8.356, 9.091], [3.092, 10.142, 5.479], [4.138, 3.494, 8.74], [1.022, 1.024, 18.83], [0.172, 7.864, 22.498], [0.221, 9.615, 24.452], [9.244, 9.4, 20.331], [1.587, 9.614, 22.978], [3.676, 7.838, 18.821], [8.779, 0.9, 18.974], [6.836, 2.607, 22.996], [0.028, 7.848, 20.448], [5.425, 0.862, 22.508], [7.697, 2.61, 19.01], [4.002, 2.673, 20.705], [9.428, 4.358, 24.088], [1.129, 7.894, 18.835], [8.28, 9.611, 24.518], [10.265, 4.364, 20.421], [1.1, 4.334, 19.002], [7.947, 4.357, 22.709], [6.66, 7.809, 18.944], [6.836, 6.108, 22.996], [3.023, 9.612, 24.512], [8.282, 6.111, 24.518], [1.587, 2.613, 22.975], [4.024, 9.562, 20.604], [5.133, 7.823, 20.366], [3.677, 4.384, 18.792], [9.216, 2.638, 20.64], [6.839, 9.609, 22.991], [1.295, 9.654, 20.792], [6.524, 9.665, 20.86], [5.466, 2.607, 24.468], [5.42, 4.356, 22.51], [1.586, 6.114, 22.977], [2.702, 7.864, 22.694], [8.913, 4.236, 18.737], [7.95, 7.859, 22.704], [9.426, 7.86, 24.088], [5.103, 4.405, 20.376], [6.567, 6.034, 20.837], [5.422, 7.853, 22.509], [8.28, 2.607, 24.521], [9.428, 0.86, 24.086], [5.467, 6.105, 24.468], [2.556, 9.541, 19.076], [0.17, 4.362, 22.496], [5.014, 0.856, 20.432], [6.198, 0.727, 18.753], [9.245, 6.26, 20.251], [0.223, 2.613, 24.453], [2.512, 2.708, 19.279], [6.528, 2.564, 20.729], [4.169, 4.361, 24.09], [5.465, 9.609, 24.459], [2.452, 6.13, 19.009], [1.276, 6.132, 20.847], [2.704, 0.861, 22.692], [6.38, 4.402, 18.768], [4.169, 7.86, 24.09], [4.024, 6.119, 20.593], [7.058, 7.847, 15.538], [10.274, 0.886, 20.389], [2.7, 4.366, 22.694], [0.222, 6.111, 24.454], [7.648, 9.7, 19.104], [0.175, 0.867, 22.496], [4.17, 0.86, 24.088], [2.208, 2.739, 17.188], [1.24, 2.583, 20.886], [7.953, 0.86, 22.701], [7.668, 5.965, 18.991], [3.024, 2.612, 24.504], [3.023, 6.114, 24.509], [0.986, 2.466, 13.841], [6.358, 0.107, 15.174], [4.56, 2.229, 16.071], [8.708, 0.477, 15.122], [1.335, 1.158, 16.795], [4.861, 9.682, 16.969], [1.978, 2.439, 12.224], [5.328, 8.597, 15.513], [1.971, 5.946, 17.081], [10.478, 4.486, 16.785], [1.644, 1.008, 14.852], [3.538, 0.915, 18.953], [1.688, 7.894, 15.728], [4.473, 9.021, 13.833], [7.274, 2.136, 16.984], [4.282, 7.124, 15.749], [9.726, 2.177, 13.643], [8.338, 9.26, 17.263], [1.976, 9.857, 17.081], [3.67, 4.507, 16.126], [1.337, 4.028, 14.734], [5.74, 1.034, 16.675]]}, "structure_after_r2SCAN": {"cell_angstrom": [10.5, 10.5, 30.0], "elements": "O Si Si O O Si Si O O Si O O O O O O Si Si O O O O O Si O O O O O Si O O Si Si Si O O O O O Si O Si O O Si O Si O O O O O O Si Si Si O Si O Si O O O O O Si Si Si O O O O O O O Hf O O Hf Hf O Hf O Hf O O Hf O O O Hf O O Hf O Hf O O Hf O O O O Hf O O O Hf Hf O O O Hf O Hf O Hf O O O Hf O Hf O Hf O O O Hf O O Hf O O Hf O Hf O O O Hf O O Ta O O Sr Ta O O Ta O Sr O O Sr O O O O O O Sr O Ta", "tags": "0111011010010010000011001111000001011000110100110100011000110100110110001221211212112121121222211112112222122112222121112112211212111221221121221111111111111111111111", "positions_angstrom": [[3.617, 1.126, 7.612], [8.251, 0.842, 11.729], [7.988, 7.663, 16.58], [9.635, 1.202, 10.787], [2.63, 7.328, 5.786], [7.145, 5.794, 11.904], [3.218, 1.63, 11.741], [6.095, 4.151, 6.023], [7.768, 7.073, 12.808], [1.507, 3.139, 6.408], [9.418, 0.23, 6.24], [1.764, 8.281, 10.161], [2.141, 4.634, 6.17], [0.182, 6.115, 6.232], [6.199, 3.042, 10.377], [10.441, 2.784, 6.076], [6.279, 2.517, 6.213], [1.749, 6.162, 6.562], [7.219, 9.412, 7.091], [8.988, 1.961, 8.162], [3.309, 0.076, 12.189], [9.63, 1.392, 16.485], [2.459, 2.173, 5.512], [8.832, 9.543, 7.192], [6.492, 4.444, 12.594], [4.493, 8.49, 11.23], [8.683, 7.878, 10.61], [2.273, 8.043, 12.616], [9.32, 8.074, 6.796], [2.61, 7.685, 8.881], [4.846, 8.746, 6.553], [6.202, 2.205, 7.812], [6.778, 5.261, 7.013], [8.663, 8.339, 12.161], [9.443, 6.507, 7.168], [7.486, 0.597, 10.213], [7.128, 1.841, 12.461], [1.699, 2.822, 8.003], [9.465, 6.393, 8.799], [7.808, 2.2, 5.761], [1.043, 7.823, 11.566], [5.965, 6.379, 10.959], [3.26, 8.761, 6.329], [0.346, 6.395, 11.135], [5.09, 1.649, 5.496], [9.194, 1.832, 6.538], [2.98, 1.67, 10.14], [3.611, 9.014, 12.469], [9.324, 9.931, 8.691], [8.422, 5.298, 11.014], [3.969, 6.852, 9.195], [2.619, 8.9, 7.807], [6.53, 4.688, 8.513], [10.299, 8.497, 12.433], [6.079, 2.954, 11.966], [3.077, 2.262, 8.64], [6.088, 8.315, 7.459], [6.265, 6.781, 6.968], [9.396, 6.423, 10.363], [8.068, 9.818, 12.46], [3.602, 1.123, 5.982], [4.524, 2.501, 12.245], [8.343, 5.433, 6.669], [1.749, 6.509, 8.169], [8.058, 6.302, 17.478], [9.235, 7.985, 15.626], [5.746, 3.326, 8.89], [8.866, 0.844, 9.375], [5.142, 7.493, 10.155], [5.972, 8.356, 9.091], [3.092, 10.142, 5.479], [4.138, 3.494, 8.74], [0.387, 0.838, 18.984], [-0.527, 7.641, 22.71], [-0.478, 9.392, 24.665], [8.595, 9.164, 20.521], [0.888, 9.39, 23.19], [3.065, 7.614, 19.004], [8.152, 0.685, 19.196], [6.136, 2.383, 23.209], [-0.623, 7.626, 20.662], [4.725, 0.638, 22.72], [7.084, 2.408, 19.268], [3.333, 2.446, 20.901], [8.728, 4.134, 24.301], [0.514, 7.644, 19.052], [7.58, 9.388, 24.73], [9.631, 4.146, 20.627], [0.482, 4.123, 19.209], [7.248, 4.133, 22.922], [6.023, 7.579, 19.148], [6.136, 5.884, 23.208], [2.323, 9.388, 24.725], [7.582, 5.888, 24.73], [0.887, 2.389, 23.188], [3.368, 9.333, 20.808], [4.496, 7.593, 20.57], [3.06, 4.148, 18.995], [8.571, 2.424, 20.86], [6.14, 9.385, 23.204], [0.634, 9.436, 20.991], [5.86, 9.444, 21.051], [4.766, 2.384, 24.681], [4.721, 4.133, 22.722], [0.886, 5.89, 23.19], [2.002, 7.64, 22.906], [8.305, 4.025, 18.955], [7.251, 7.635, 22.917], [8.726, 7.636, 24.3], [4.459, 4.176, 20.591], [5.9, 5.82, 21.045], [4.722, 7.629, 22.722], [7.581, 2.383, 24.734], [8.728, 0.637, 24.299], [4.767, 5.882, 24.681], [1.921, 9.298, 19.299], [-0.529, 4.139, 22.709], [4.369, 0.636, 20.628], [5.586, 0.535, 18.941], [8.597, 6.047, 20.483], [-0.476, 2.389, 24.666], [1.86, 2.475, 19.478], [5.855, 2.347, 20.954], [3.47, 4.137, 24.302], [4.766, 9.386, 24.671], [1.819, 5.898, 19.236], [0.618, 5.903, 21.056], [2.005, 0.638, 22.904], [5.756, 4.199, 18.993], [3.47, 7.636, 24.302], [3.359, 5.892, 20.787], [6.578, 7.586, 15.702], [9.648, 0.669, 20.577], [2.001, 4.142, 22.906], [-0.478, 5.888, 24.667], [7.014, 9.48, 19.303], [-0.524, 0.643, 22.708], [3.471, 0.636, 24.301], [1.581, 2.554, 17.36], [0.578, 2.351, 21.079], [7.253, 0.636, 22.914], [7.052, 5.757, 19.206], [2.324, 2.389, 24.717], [2.324, 5.891, 24.722], [0.686, 2.042, 13.865], [5.981, -0.046, 15.363], [4.031, 1.992, 16.247], [8.313, -0.124, 15.146], [0.8, 0.912, 16.963], [4.39, 9.525, 17.065], [1.894, 2.238, 12.464], [4.886, 8.411, 15.634], [1.42, 5.681, 17.264], [9.914, 4.189, 16.954], [1.441, 0.803, 15.059], [2.895, 0.677, 19.148], [1.179, 7.634, 15.949], [4.4, 8.856, 13.842], [6.724, 2.044, 17.247], [3.706, 7.041, 15.801], [9.551, 1.281, 13.414], [7.746, 8.992, 17.518], [1.387, 9.607, 17.288], [3.21, 4.273, 16.455], [0.564, 3.612, 14.736], [5.292, 0.868, 16.837]]}, "run_times": ["melt and quench of 2 cells with the learned potential PET-MAD, 64 runs (166 atoms): 3,141 to 6,192 s each on 4 vCPUs (AMD EPYC).", "r²SCAN relaxation, 128 runs (166 atoms): 117 to 1,399 s each on 16 vCPUs (AMD EPYC, Intel Xeon).", "HSE06 single point, 4 runs (166 atoms): 472 to 750 s each on 16 vCPUs (AMD EPYC, Intel Xeon)."]}